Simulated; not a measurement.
{"formula": "SmAlO3", "space_group": "Pnma", "property": "the elastic constants, and the bulk, shear and Young's moduli", "method": {"name": "small strains, starting from the crystal as relaxed in rVV10", "program": "VASP 6.6.1", "run_in": "rVV10", "as_run": ["VASP strained the relaxed crystal, in rVV10."], "in_general": "The cell is strained slightly along each independent direction, its atoms are relaxed, and the elastic constants are read from the stresses, in the ground state's own method and magnetic order. The moduli are Hill's means for a dense polycrystal at 0 K. They say how a perfect crystal gives at first, and nothing of when it yields or breaks. Our DFT code, VASP or ABINIT gives the forces and stresses, and our own scripts fit the constants to them. Outside our DFT code they also relax the atoms, and they correct VASP's stress for its cutoff.", "caveats": ["Our PAW files hold the 4f electrons of Sm in the core, as those of a trivalent ion, so its 4f moments and levels are left out unless a method treats that shell by name."]}, "notes": ["VASP strained the relaxed crystal, in rVV10."], "values": {"bulk_modulus_in_GPa": 180, "shear_modulus_in_GPa": 110, "Young's_modulus_in_GPa": 274}, "structure": {"cell": {"a": 5.368, "b": 7.57, "c": 5.349}, "sites": [["Sm", "4c", 0.0319, 0.25, 0.4927], ["Al", "4a", 0, 0, 0], ["O", "4c", 0.4885, 0.25, 0.5693], ["O", "8d", 0.2201, 0.537, 0.7207]], "relaxed_in": "rVV10", "starting_structure": "a measured one from the Crystallography Open Database"}, "notes_on_the_results": {"notes": ["Elastic constants in GPa (atoms relaxed under strains of about 1%, x along a and y in the plane of a and b): C₁₁ = 276, C₁₂ = 105, C₁₃ = 104, C₂₂ = 303, C₂₃ = 141, C₃₃ = 363, C₄₄ = 135, C₅₅ = 89.5, C₆₆ = 139.", "A polycrystal, by Hill's mean: bulk modulus 180 GPa, shear modulus 110 GPa, Young's modulus 274 GPa, Poisson's ratio 0.25."]}, "run_times": {"this_calculation": ["The learned potential PET-OMat, finite-difference Hessian to precondition DFT's relaxation, 7 runs (20 atoms): 9 to 16 s each on 4 vCPUs, summing to 84 s.", "VASP, rVV10 relaxation in a fixed cell for the elastic constants, 7 runs (20 atoms, 96 k-points): from 1.7 min (2 steps) to 3.8 min (4 steps) on 32 vCPUs, summing to 19 min.", "Together these used 10 vCPU-hours."]}}